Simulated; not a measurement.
{"formula": "C", "space_group": "R-3m", "property": "dilute substitutional solute", "of": {"solute": "Rh"}, "method": {"name": "r²SCAN+rVV10 supercell, relaxed in a fixed cell and corrected for its strain", "program": "dft", "known_error": "In pure non-magnetic metals, plain r²SCAN missed 22 measured heats of solution by 0.13 eV on average and up to 0.5, 32 changes of volume by 0.6 Å³ and up to 3.8, with transition metals' the worst, and 18 bindings with a vacancy by 0.07 eV and up to 0.2, and all three heats at saturation were 0.3 to 0.7 eV too high."}, "notes": ["One atom of Rh took the place of one of C in a supercell of 98 atoms that repeats every 10.0 Å, and the atoms were relaxed in the fixed cell."], "caution": "Some of these results are doubtful; see the notes after them.", "values": {"replaces": "C", "heat_of_solution_from_its_element_eV": 5.06, "heat_of_solution_at_saturation_eV": 5.06, "change_of_volume_Å3_per_solute_atom": 5.7, "strongest_binding_with_a_neighbouring_vacancy_eV": 6.13}, "structure": {"cell": {"a": 2.455, "c": 10.049}, "sites": [["C", "6c", 0, 0, 0.1667]], "relaxed_in": "r²SCAN+rVV10", "starting_structure": "a measured one from the Crystallography Open Database"}, "ground_state": {"method": "r²SCAN+rVV10", "program": "dft", "energy_above_hull_meV_per_atom": 0, "magnetic_order": "none"}, "notes_on_the_results": {"notes": ["Its heat of solution is 5.06 eV, counted from fcc Rh (space group Fm-3m). None of the compounds of Rh that were calculated would form first, so the heat at saturation is the same. The higher the heat at saturation, the less dissolves.", "Relaxing moves the nearest atoms: 3 C by 0.14 Å outwards. The Rh ends 1.32 Å off the site, and as nearest neighbours has 4 C at 1.89 to 2.19 Å. By the cell's stress and the host's bulk modulus, each atom of Rh would swell the crystal by 5.7 Å³, or 65% of a mean atom's volume. For the fixed cell's strain, 0.02 eV has been taken off its energy there. For a large misfit, larger cells changed the heats by up to 0.2 eV in our three tests, and may change them by more. The Rh has next to no moment.", "Its binding energy with a vacancy of C at 1.42 Å is 6.13 eV, so they attract. There the Rh moves 0.71 Å towards the empty site, which is 50% of the way. That is counted from the solute and the vacancy in cells of their own, with every cell corrected for its strain. The binding of 6.13 eV is counted from cells with net moments of 1.0 μB for the pair, 1.5 for the lone vacancy and 0.0 for the lone Rh, which the real crystal may lack.", "No site between the atoms was calculated. Each cell was relaxed again after the Rh, or a lone vacancy's neighbour, had been pushed 0.3 Å off its place, so that no symmetry could hold it. That lowered the cell's energy by 0.59 eV for the lone vacancy of C, and the results above are for that form. A lower form may still have been missed. Zero-point motion and the entropy of vibrations are left out.", "Only the neutral solute was calculated. The host's bands only touch or overlap slightly, so the real crystal may have a gap, and a charged solute may then cost less.", "The remaining notes are on the crystal's structure and ground state.", "The ground state's bands, in r²SCAN+rVV10, touch or overlap only slightly, and that functional can close a real gap."]}, "run_times": {"this_property": ["Choice of a supercell: 3 s on 16 vCPUs (AMD EPYC).", "r²SCAN+rVV10 single point, 3 runs (2 atoms, 3,136 k-points): 5 s each on 4 vCPUs (AMD EPYC), summing to 15 s.", "r²SCAN+rVV10 single point, 8 runs: from 26 s (98 atoms, 4×4×4 k-mesh) to 2.4 min (97 atoms, 4×4×4 k-mesh, spin-polarised) on 16 vCPUs, summing to 7.7 min.", "r²SCAN+rVV10 relaxation in a fixed cell, 12 runs (3×3×3 k-mesh): from 21 s (98 atoms, 4 steps) to 2.5 min (97 atoms, spin-polarised, 8 steps) on 16 vCPUs (AMD EPYC), summing to 13 min.", "Together these used 5.4 vCPU-hours.", "Its runs, timed or not, include those on the perfect crystal, but not any shared ones behind its elements' energies and its competing phases."]}}